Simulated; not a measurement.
{"formula": "Mg2Ir5GaB2", "space_group": "P4/mbm", "property": "Bader charges", "method": {"name": "r²SCAN, with Bader's analysis of the density", "program": "our DFT code", "known_error": "In our tests on over 100 crystals, our DFT code's and VASP's mean charges of an element differed by 0.01 e in the median, and by about 0.3 e at most, in perchlorates, where our DFT code's match a calculation with all the electrons."}, "notes": ["Sites are numbered by element in the order of the structure's list, and are given only where an element's atoms differ by 0.05 e or more.", "A Bader charge is not an oxidation state: in a salt it's usually smaller, and in an alloy it also counts how the atoms share the space.", "Our own script averages the atoms' charges, and gives any maximum of the density on a bond between two like atoms of a non-metal or metalloid to those atoms.", "Electrons between the atoms, as in an electride, count as an atom's unless the density has a maximum there.", "The values leave out spin–orbit coupling."], "structure": {"cell": {"a": 9.399, "c": 2.926}, "sites": [["Mg", "4g", 0.1762, 0.6762, 0], ["Ir", "2c", 0, 0.5, 0.5], ["Ir", "8j", 0.0717, 0.2147, 0.5], ["Ga", "2a", 0, 0, 0], ["B", "4g", 0.3742, 0.8742, 0]], "relaxed_in": "r²SCAN", "starting_structure": "a calculated one from the Materials Project"}, "values": {"mean_charges_e": {"Mg": 1.66, "Ir": -0.86, "Ga": 0.69, "B": 0.15}, "charges_of_unlike_sites_e": {"Ir1": -0.79, "Ir2": -0.88}, "mean_basin_volumes_Å3": {"Mg": 5.1, "Ir": 19.2, "Ga": 10.2, "B": 6.3}}, "ground_state": {"method": "r²SCAN", "program": "our DFT code", "energy_above_hull_meV_per_atom": 0, "magnetic_order": "none"}, "run_times": {"this_property": ["Our DFT code, r²SCAN single point with Bader charges (20 atoms, 352 k-points): 26 s on 16 vCPUs (AMD EPYC)."]}}